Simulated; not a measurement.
{"formula": "Mg2TeSe", "space_group": "I-42d", "property": "quasiparticle band gap", "method": {"name": "G₀W₀ from r²SCAN, without phonons or spin–orbit coupling, but for the values that name the coupling", "program": "dft", "known_error": "In our tests on 16 semiconductors with heavy atoms, none an oxide, G₀W₀ from r²SCAN missed the measured band gap by 0.2 eV on average without spin–orbit coupling, and by 0.13 with it."}, "notes": ["For the gap with spin–orbit coupling, each band edge is moved as the coupling moves it in r²SCAN.", "Excitons absorb light below this gap: by some tens of meV in a covalent semiconductor, by up to several tenths of an eV in an oxide, and by 1 to 4 eV where molecular ions or separate groups, such as NO₂⁻ or VO₄³⁻, hold them.", "The DFT code gives the quasiparticle levels, and our own scripts extrapolate them in plane waves and k-points and interpolate them onto a denser mesh of k-points."], "structure": {"cell": {"a": 6.189, "c": 12.314}, "sites": [["Mg", "8d", 0.2773, 0.25, 0.125], ["Te", "4a", 0, 0, 0], ["Se", "4b", 0, 0, 0.5]], "relaxed_in": "r²SCAN+rVV10", "starting_structure": "a calculated one from the Alexandria database"}, "values": {"band_gap_eV": 4.1, "gap_type": "direct", "valence_top_at": "Γ", "conduction_bottom_at": "Γ", "least_direct_gap_eV": 4.1, "numerical_error_eV": 0.06, "quasiparticle_weight_at_valence_top": 0.79, "quasiparticle_weight_at_conduction_bottom": 0.82, "gap_between_the_same_states_in_r²SCAN_eV": 3.06, "gap_between_the_same_states_with_bare_exchange_eV": 8.7, "band_gap_with_spin_orbit_eV": 3.94, "least_direct_gap_with_spin_orbit_eV": 3.94}, "ground_state": {"method": "r²SCAN+rVV10", "program": "dft", "energy_above_hull_meV_per_atom": 22, "band_gap_eV": 3.0, "band_gap_with_spin_orbit_eV": 2.83, "magnetic_order": "none"}, "notes_on_the_results": {"notes": ["G₀W₀ starts from r²SCAN without rVV10, whose gap on this structure is 3.06 eV.", "On 32 k-points, with the screening and the empty bands cut off at 100 eV, G₀W₀'s gap is an unconverged 3.99 eV. Extrapolating the mesh, from 16 and 32 points, changes that by 0.00 eV. Extrapolating the basis, by runs with harder PAW files and cutoffs of up to 260 eV on a coarser mesh, and by a remainder that is fitted to higher cutoffs in small cells, changes it by +0.12 eV. The numerical error is about ±0.06 eV, mostly from the basis.", "The remaining notes are on the crystal's structure and ground state.", "An estimate puts this formula's other structure higher. It rests on a stored DFT result in the DFT code's r²SCAN, shifted by a fit to the scale of the DFT code's r²SCAN+rVV10. Only the shift depends on a structure that a learned potential relaxed."]}, "run_times": {"this_property": ["G₀W₀@r²SCAN quasiparticle energies with their ground state, 5 runs (8 atoms): from 13 s (4 k-points, 588 bands, 100 eV screening cutoff) to 65 s (32 k-points, 588 bands, 100 eV screening cutoff) on 4 vCPUs (AMD EPYC), summing to 2.7 min.", "G₀W₀@r²SCAN quasiparticle energies with their ground state (8 atoms, 4 k-points, 2,297 bands, 260 eV screening cutoff): 39 s on 16 vCPUs (AMD EPYC).", "r²SCAN+rVV10 single point with band energies (8 atoms, 36 k-points, bands at 5 k-points): 9 s on 4 vCPUs (AMD EPYC).", "r²SCAN single point, 2 runs (8 atoms): 7 s (36 k-points) and 9 s (144 k-points) on 4 vCPUs (AMD EPYC).", "r²SCAN single point with band energies, 2 runs (8 atoms, 36 k-points): 10 s (bands at 9 k-points) and 12 s (bands at 49 k-points) on 4 vCPUs (AMD EPYC).", "r²SCAN+SOC single point with band energies (8 atoms, 36 k-points, with a search for the band edges over many further k-points): 10 s on 16 vCPUs (AMD EPYC).", "Together these used 27 vCPU-minutes."]}}